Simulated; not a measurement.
{"series": "C2H5* → C2H4* + H* on NiAl(110)", "what_changes": "the layer that covers the face", "about": "These values are gathered from the members' own records, and the series may have further members that aren't given here. A pair of members is compared in the methods that have both. The methods disagree on it if two put it in opposite orders, each by more than any stated margin, and it's otherwise too close to tell if one is within that margin. Signs are counted likewise. A percentage is null where the mean size is within the margin. Agreement between methods doesn't show that they're right.", "quantities": [{"quantity": "the top above the reactants, in eV", "methods_and_checks": ["Plane-wave PAW DFT. rev-vdW-DF2 made the structures and vibrations, from starts that learned potentials proposed, and r²SCAN+rVV10, optB88-vdW and RPBE are single points on those structures. optB88-vdW is close kin to rev-vdW-DF2, so their agreement shows little. RPBE has no dispersion, so it binds large fragments too weakly, to the slab and to each other. A star marks what is adsorbed. Energies are electronic, with no zero-point energy unless they say so. PET-MAD ran with D3 dispersion. A covered cell keeps its whole layer, and no barrier to getting through that is counted. Against 15 barriers of small molecules on Ru, Rh, Ir and NiAl, derived from measurements (three are those of functionals that match molecular beams, one of them RPBE), the mean absolute error was 0.41 eV (46% of the mean size) in rev-vdW-DF2, 0.50 (55%) in r²SCAN+rVV10, 0.35 (39%) in optB88-vdW and 0.16 (18%) in RPBE. On average rev-vdW-DF2 put the 7 from the gas 0.56 eV (77%) too low, the 5 splittings on the surface 0.29 eV (31%) too low and the 3 recombinations 0.28 eV (22%) too high. In rev-vdW-DF2, 29 differences between them of over 0.2 eV (0.87 on average) were 58% off, and 86% had the right sign. So rev-vdW-DF2 missed our pass mark (0.2 eV and 25%, with differences under 50% off and 85% right in sign). RPBE met it. Trends between faces are barely tested. No measured case had a halogen, a precursor or a large ligand, or was on Mo or a silicide. That check is of clean faces. Among spectators only two values were checked, water's binding among O on Ru and CO's barrier to burning among O on Rh (with 0.44 of a layer, against the measured 0.5), and the mean absolute error was 0.18 eV (20% of the mean size) in rev-vdW-DF2, 0.33 (37%) in r²SCAN+rVV10, 0.18 (21%) in optB88-vdW and 0.27 (30%) in RPBE. These are too few for a pass."], "members": [{"member": "none", "rev-vdW-DF2": 0.78, "r²SCAN+rVV10": 0.64, "optB88-vdW": 0.94, "RPBE": 0.94}, {"member": "CN*, 4 in the cell, or 4.3 a nm²", "note": "Its own record lists doubts.", "rev-vdW-DF2": 0.78, "r²SCAN+rVV10": 0.78, "optB88-vdW": 0.84, "RPBE": 0.85}], "agreement": {"margin": 0.05, "all methods but RPBE": {"on_each_member's_sign": {"agree": 2, "disagree": 0}, "on_each_pair's_order": {"agree": 0, "disagree": 1}}, "all methods": {"on_each_member's_sign": {"agree": 2, "disagree": 0}, "on_each_pair's_order": {"agree": 0, "disagree": 1}}, "r²SCAN+rVV10 against rev-vdW-DF2": {"on_each_member's_sign": {"agree": 2, "disagree": 0}, "on_each_pair's_order": {"agree": 0, "disagree": 0, "too_close_to_tell": 1}, "mean_difference": -0.07, "mean_absolute_difference_as_percent_of_the_mean_size": 9.0, "mean_absolute_difference_in_changes_between_members_as_percent_of_their_mean_size": null}, "optB88-vdW against rev-vdW-DF2": {"on_each_member's_sign": {"agree": 2, "disagree": 0}, "on_each_pair's_order": {"agree": 0, "disagree": 0, "too_close_to_tell": 1}, "mean_difference": 0.11, "mean_absolute_difference_as_percent_of_the_mean_size": 14.1, "mean_absolute_difference_in_changes_between_members_as_percent_of_their_mean_size": null}, "RPBE against rev-vdW-DF2": {"on_each_member's_sign": {"agree": 2, "disagree": 0}, "on_each_pair's_order": {"agree": 0, "disagree": 0, "too_close_to_tell": 1}, "mean_difference": 0.115, "mean_absolute_difference_as_percent_of_the_mean_size": 14.7, "mean_absolute_difference_in_changes_between_members_as_percent_of_their_mean_size": null}}}]}